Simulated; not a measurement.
{"formula": "FeCl6", "space_group": "P-1", "property": "band gap", "method": {"name": "HSE06, without phonons or spin–orbit coupling", "program": "dft", "known_error": "In our tests on 44 magnetic insulators of 3d metals, HSE06 missed the measured gap, mostly an edge of absorption, by 0.7 eV on average, and was usually too wide."}, "notes": ["Those differ slightly, which adds to the error of any difference between the runs, and can by itself fail a check.", "Whether the gap is direct is judged in the zone of the magnetic cell, which is twice as large as the crystal's primitive cell and folds its bands.", "HSE06 can hold up moments and open a false gap in a compound that is really a metal, as many with one d electron or a mixed valence are.", "The remaining notes are on the crystal's structure and ground state.", "DFT overbinds the Cl₃⁻ ion. In our test of the free ion, Cl⁻ and Cl₂ bind by 1.07 eV in CCSD(T), but by 1.50 in r²SCAN and 1.29 in HSE06. So a crystal that holds it can seem more stable than it is, by about that difference for each ion. In our tests on three salts of Br₃⁻ and I₃⁻, which are measured from the solid halogens, r²SCAN and HSE06 differed by under 0.1 eV, against 0.6 to 0.7 for those of F₃⁻.", "A non-collinear magnetic order, of which none was calculated, may be lower.", "r²SCAN+U+rVV10 can choose the wrong magnetic order, or give one to a crystal that really has none."], "values": {"band_gap_eV": 1.07, "gap_type": "indirect", "least_direct_gap_eV": 1.15, "sizes_of_the_largest_moments_within_atomic_spheres_μB": {"Fe": 4.07, "Cl": 0.17}}, "structure": {"cell": {"a": 3.516, "b": 6.52, "c": 7.922, "alpha": 87.21, "beta": 77.89, "gamma": 75.05}, "sites": [["Fe", "1a", 0, 0, 0], ["Cl", "2i", 0.0709, 0.3763, 0.5858], ["Cl", "2i", 0.1446, 0.0026, 0.698], ["Cl", "2i", 0.3684, 0.2628, 0.0104]], "relaxed_in": "r²SCAN+U+rVV10 (U = 2.5 eV on Fe)", "starting_structure": "a calculated one, made by putting other elements into a structure from the Materials Project or the Crystallography Open Database and relaxing it with the learned potential PET-OMat"}, "ground_state": {"method": "r²SCAN+U+rVV10", "program": "dft", "energy_above_hull_meV_per_atom": 91, "band_gap_eV": 0.28, "magnetic_order": "antiferromagnetic"}, "notes_on_the_results": {"notes": ["The remaining notes are on the crystal's structure and ground state.", "The crystal's relaxation began in space group C2/c with 14 atoms in the primitive cell, and didn't keep that symmetry."]}, "run_times": {"this_property": ["HSE06 single point with band energies, 2 runs (14 atoms, 20 k-points, spin-polarised): 48 s (bands at 7 k-points) and 56 s (bands at 8 k-points) on 16 vCPUs (Intel Xeon).", "PBEsol+U single point (14 atoms, 8 k-points, spin-polarised): 18 s on 4 vCPUs (Intel Xeon).", "PBEsol+U single point, 5 runs (14 atoms, 8 k-points, spin-polarised): 8 to 11 s each on 16 vCPUs (Intel Xeon), summing to 47 s.", "PBEsol+U search for the lowest filling of the orbitals (14 atoms, 8 k-points, spin-polarised, light settings): 21 s on 4 vCPUs (Intel Xeon).", "HSE06 single point with band energies (14 atoms, 20 k-points, bands at 8 k-points, spin-polarised): 4.3 min on 16 vCPUs (Intel Xeon).", "Together these used 1.9 vCPU-hours."]}}